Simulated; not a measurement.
{"formula": "RbNdSe4", "space_group": "P4/nbm", "property": "effective masses", "method": {"name": "r²SCAN+rVV10 without spin–orbit coupling or phonons, as the bare bands' conductivity masses, averaged over each edge's carriers at 300 K", "program": "Our DFT code and BoltzTraP2 26.3.1", "known_error": "We have no test with 4f electrons in the core, and in our tests against HSE06 with spin–orbit coupling, r²SCAN's mean masses were 8% off for the electrons of 12 semiconductors and 13% off for the holes of nine, which were mostly too light."}, "notes": ["A carrier's mass is the harmonic mean over directions.", "The distance to the next band is the least at one k-point, among the states within 0.1 eV of the edge.", "Real 4f levels, which are left out, can lie within the gap, and then take the place of a band edge.", "Values are capped at 50 mₑ. A heavier mass is only rough, and the interpolation's noise can make it far too light.", "Coordinates of k are in the reciprocal axes of the conventional cell.", "The remaining notes are on the crystal's structure and ground state.", "Nd is calculated as trivalent, with its 4f electrons held in the core, so their moment and levels are left out. Its PAW file is pslibrary's, regenerated with an added f projector that was set by agreement with VASP."], "caution": "The crystal's structure or ground state is in some doubt; see the notes after the results.", "structure": {"origin_choice": 2, "cell": {"a": 6.367, "c": 8.573}, "sites": [["Rb", "2a", 0.25, 0.25, 0], ["Nd", "2b", 0.25, 0.25, 0.5], ["Se", "8m", 0.1169, 0.8831, 0.2926]], "relaxed_in": "r²SCAN+rVV10", "starting_structure": "a calculated one, made by putting other elements into a structure from the Materials Project or the Crystallography Open Database and relaxing it with the learned potential PET-OMat"}, "values": {"electron_mass_mₑ": 0.5, "electron_masses_by_direction_mₑ": {"in the ab plane": 0.35, "along c": 3.0}, "electron_density_of_states_mass_mₑ": 1.9, "effective_density_of_conduction_states_at_300_K_per_cm3": 6.8e+19, "conduction_bottom_at": "near k = (0.28, 0.28, 0.01)", "distance_to_the_next_conduction_band_eV": 0.32, "hole_mass_mₑ": 0.47, "hole_masses_by_direction_mₑ": {"in the ab plane": 0.31, "along c": "over 50"}, "hole_density_of_states_mass_mₑ": 1.0, "effective_density_of_valence_states_at_300_K_per_cm3": 2.7e+19, "valence_top_at": "Γ", "distance_to_the_next_valence_band_eV": 0.68}, "ground_state": {"method": "r²SCAN+rVV10", "program": "our DFT code", "energy_above_hull_meV_per_atom": 0, "magnetic_order_without_4f_moments": "none"}, "notes_on_the_results": {"notes": ["Holes, whose edge lies at Γ: 0.31 mₑ in the ab plane and 50 along c, with a harmonic mean of 0.47. Their density-of-states mass, with all bands and valleys, is 1.05 mₑ. At the edge's own wavevector, the next band lies 0.78 eV lower. Among the states within 0.1 eV of the edge, that vertical distance falls to about 0.68 eV.", "The remaining notes are on the crystal's structure and ground state.", "At its size, the gap in r²SCAN+rVV10 is typically 20 to 40% too narrow, by our tests, and can be under half the real one."]}, "run_times": {"this_property": ["Our DFT code, r²SCAN+rVV10 single point with band energies, 2 runs (12 atoms, 64 k-points): 19 s (bands at 1 k-point) and 29 s (bands at 24 k-points) on 4 vCPUs (Intel Xeon).", "Our DFT code, r²SCAN+rVV10 single point with band energies, 5 runs (12 atoms, 64 k-points): from 20 s (bands at 251 k-points) to 34 s (bands at 145 k-points) on 16 vCPUs (Intel Xeon), summing to 2.2 min.", "BoltzTraP2, band interpolation and Boltzmann transport (12 atoms, 5 bands, 621 irreducible k-points): 9 s on 4 vCPUs (AMD EPYC).", "Together these used 40 vCPU-minutes."]}}